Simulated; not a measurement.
{"formula": "KAlMo2O8", "space_group": "P-3m1", "property": "Seebeck coefficient against doping and temperature", "of": {"carriers": "electrons"}, "method": {"name": "Boltzmann equation at a constant relaxation time, on HSE06's bands with spin–orbit coupling, as our own script fitted them to its levels and r²SCAN's", "program": "The DFT code and BoltzTraP2 26.3.1", "known_error": "In our only tests with gaps over 1 eV in r²SCAN, on three oxides and TiCoSb, whose gaps reach 2.2 eV, it fell short of all 14 measured coefficients, typically by a third."}, "notes": ["BoltzTraP2 interpolated the bands from 88 k-points that symmetry leaves distinct, and misses further points near the edges by about 1 meV.", "Each mass is that of one parabolic band with as many electrons and the same conductivity or Seebeck coefficient.", "The values without an axis are for grains of all orientations side by side.", "While one sign of carrier conducts, the coefficient depends on how the relaxation time changes with energy, and not on its length. The second set of values has scattering in proportion to the density of states, which in doped crystals missed measurements by more, nearly always falling short, and sometimes had the wrong sign.", "Doping only moves the Fermi level in the static crystal's bands, which is crude at 10²¹ per cm³. Phonon drag and polarons are left out, and whether the crystal can be so doped or so heated isn't calculated.", "The remaining notes are on the crystal's structure and ground state.", "In a wide-gap oxide of Ti, V, Nb, Ta, Mo or W, the gap in r²SCAN is typically 0 to 15% below the measured edge of absorption, by our tests."], "caution": "Some of these results are doubtful; see the notes after them.", "values": {"net_doping_per_cm3": [1e+18, 1e+19, 1e+20, 1e+21], "seebeck_coefficient_microvolt_per_K": {"300 K": [-806, -607, -409, -211], "600 K": [-847, -649, -450, -250], "900 K": [-864, -666, -467, -267]}, "seebeck_coefficient_with_scattering_by_density_of_states_microvolt_per_K": {"300 K": [-774, -576, -380, -198], "600 K": [-847, -649, -451, -254], "900 K": [-869, -671, -472, -273]}, "seebeck_coefficient_by_axis_microvolt_per_K": {"a": {"300 K": [-814, -616, -417, -219], "600 K": [-850, -652, -454, -253], "900 K": [-865, -667, -468, -268]}, "c": {"300 K": [-774, -576, -377, -178], "600 K": [-830, -632, -434, -236], "900 K": [-860, -662, -464, -265]}}, "conductivity_over_relaxation_time_1e18_per_ohm_m_s": {"300 K": [0.0048, 0.048, 0.48, 4.6], "600 K": [0.0037, 0.037, 0.37, 3.6], "900 K": [0.003, 0.03, 0.3, 2.9]}, "conductivity_over_relaxation_time_by_axis_1e18_per_ohm_m_s": {"a": {"300 K": [0.0057, 0.057, 0.57, 5.6], "600 K": [0.0047, 0.047, 0.46, 4.5], "900 K": [0.0038, 0.038, 0.38, 3.7]}, "c": {"300 K": [0.003, 0.03, 0.3, 2.7], "600 K": [0.0019, 0.019, 0.19, 1.8], "900 K": [0.0015, 0.015, 0.15, 1.4]}}, "fermi_level_above_the_conduction_band_bottom_eV": {"300 K": [-0.18, -0.12, -0.06, 0.01], "600 K": [-0.41, -0.29, -0.17, -0.05], "900 K": [-0.66, -0.48, -0.3, -0.12]}, "conductivity_mass_in_electron_masses": {"300 K": [5.9, 5.9, 5.9, 6.1], "600 K": [7.5, 7.5, 7.6, 7.8], "900 K": [9.3, 9.3, 9.4, 9.7]}, "seebeck_mass_in_electron_masses": {"300 K": [11, 11, 11, 11], "600 K": [7.7, 7.7, 7.7, 7.3], "900 K": [5.9, 5.9, 5.9, 5.6]}, "highest_power_factor_over_relaxation_time_1e10_W_per_m_K2_s": {"300 K": 21, "600 K": 23, "900 K": 21}, "doping_at_that_power_factor_per_cm3": {"300 K": 1e+21, "600 K": 1e+21, "900 K": 1e+21}, "seebeck_coefficient_at_that_power_factor_microvolt_per_K": {"300 K": -211, "600 K": -250, "900 K": -267}, "gap_of_these_bands_eV": 5.42}, "structure": {"cell": {"a": 5.554, "c": 7.024}, "sites": [["K", "1a", 0, 0, 0], ["Al", "1b", 0, 0, 0.5], ["Mo", "2d", "1/3", "2/3", 0.2618], ["O", "2d", "1/3", "2/3", 0.0166], ["O", "6i", 0.158, 0.842, 0.341]], "relaxed_in": "r²SCAN", "starting_structure": "a calculated one from the Materials Project"}, "ground_state": {"method": "r²SCAN", "program": "dft", "energy_above_hull_meV_per_atom": 0, "magnetic_order": "none"}, "notes_on_the_results": {"notes": ["The electrons are so heavy that they may hop rather than move in bands, which the calculation assumes.", "The bands are r²SCAN's, corrected by a fit to HSE06's own levels at 54 k-points. Near the edges the fit misses a point that is left out of it by about 1 meV, on average.", "The bands have a gap of 5.42 eV, against a gap of 4.35 eV in r²SCAN with spin–orbit coupling.", "Within 0.3 eV of their bottom, the conduction bands have minima at Γ (one valley, shared by 2 bands) and at a point near k = (0.26, 0, 0.43) (6 valleys, 0.29 eV higher). Here k is in the reciprocal axes of the conventional cell. Valleys with a barrier of under 15 meV between them count as one.", "The highest power factor is sought among the dopings of 10¹⁷ to 10²¹ per cm³ that give the coefficient the carriers' own sign, and leave the Fermi level within 0.5 eV of the gap. At 300, 600 and 900 K it is still rising at one of those limits."]}, "run_times": {"this_property": ["r²SCAN+SOC single point with band energies, 3 runs (12 atoms, 4×4×4 k-mesh): from 7 s (bands at 6 k-points) to 20 s (bands at 88 k-points) on 16 vCPUs (AMD EPYC), summing to 38 s.", "Gaussian-process model of a hybrid's correction to the bands, 3 runs: 1 to 2 s each on 4 vCPUs, summing to 4 s.", "HSE06+SOC single point with band energies, 2 runs (12 atoms, 18 k-points, light settings): 82 s (bands at 20 k-points) and 1.9 min (bands at 28 k-points) on 16 vCPUs (AMD EPYC).", "BoltzTraP2, band interpolation and Boltzmann transport (12 atoms, 12 bands, 88 irreducible k-points): 4 s on 4 vCPUs (AMD EPYC).", "BoltzTraP2, band interpolation and search for valleys (12 atoms, 12 bands, 88 irreducible k-points): 2 s on 4 vCPUs (AMD EPYC).", "Together these used 63 vCPU-minutes."]}}